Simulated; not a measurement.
{"property": "migration barrier of a dopant or an impurity", "host": "ZrO2", "host_structure": "monoclinic", "guest": "Sn", "defect": "interstitial Sn", "charge": 0, "unpaired_electrons": 0, "choice_of_charge": "A rough first look in r²SCAN tried the charges +4, +2 and 0. This one was taken as the lowest of those over part of the gap. It needn't be the stable one at a given Fermi level.", "definition": "The highest point of the lowest path that was found on which the guest can travel without end in at least one direction, counted from the defect's lowest form (a form is a relaxed local minimum), at a fixed charge and spin. As for diffusion in equilibrium, the path needn't pass through that form, though a guest that starts there has to get out of it first. The guest may take a host atom's site while that atom stays beside it (within 3.3 Å for the lowest form, unless the path has a lower one, and about 4.7 Å on the way, or 0.3 Å more in the larger cell). It leaves out the energy to form the defect, and any trapping at others.", "method": "Plane-wave PAW DFT in our DFT code, on the host's r²SCAN lattice, with the supercell fixed and all atoms free. Forms were relaxed from many starts and joined by climbing-image elastic bands, in r²SCAN at 420 eV, in 96 sites with one mean-value k-point. The search then went on from its low forms and hops in 240 sites with the Γ point. In all it took 132 relaxations and 84 bands in r²SCAN. r²SCAN's barrier is from single points on the deciding structures, at 520 eV with one mean-value k-point. HSE06's adds to each of those the change from r²SCAN to HSE06 in the 96-site cell, where both relaxed the forms and the bands. HSE06 had no search of its own. The barrier has no spin polarisation. Single points at 420 eV, with the searches' k-points, then tested the lowest form and the highest saddle against r²SCAN's triplet and, if that lay under 2.5 eV above, against a start with opposite spins. Warnings about magnetism can come from those. There is no zero-point, thermal, spin–orbit or added dispersion term.", "known_errors": "Against measured barriers of interstitials, r²SCAN missed 13 in covalent semiconductors, mostly silicon, by 0.11 eV on average (at worst 0.75 too low); 5 of H, Li and He in TiO₂, SnO₂ and In₂O₃ by 0.42 eV on average (at worst 1.15 too low); and 10 loosely measured ones, most in nitrides, by 0.43 eV on average (at worst 1.15 too low). HSE06 did about as well. None was of a halogen or in HfO₂, ZrO₂ or Al₂O₃, and a measured barrier can include trapping or be along a harder direction. The search can miss a lower form or path. A second one, with other random starts and twice the effort, moved 3 of 97 barriers by over 0.1 eV. VASP, on the same structures, came within 0.02 eV of 18 r²SCAN barriers of closed-shell defects in hosts with a gap, on average, and 0.11 at worst.", "migration_barrier_eV": {"r2SCAN": 2.17, "HSE06": 1.99}, "r2SCAN_barrier_is_for_travel": "along [1 0 1]", "directions": {"about": "These are r²SCAN's as relaxed, and those by extent count from form A. Directions and planes are in the conventional cell, and stand for their equivalents, which together may span more dimensions than one path does. All but the lowest had a lighter search, and so are upper bounds.", "r2SCAN_barriers_by_extent_of_travel_eV": {"along [1 0 1]": 2.17, "in all three dimensions": 2.43}}, "path": {"about": "Structures and energies here are r²SCAN's as relaxed, before the final single points, and energies count from form A. A letter stands for all of a form's copies by symmetry, and a hop may be taken either way. Up to five of the lowest forms are listed, with those on the path. Other atoms than those named may lie well off their sites.", "forms": {"A": {"r2SCAN_energy_eV": 0.0, "is": "Sn between the sites. Nearest to the guest are 4 O at 2.23 to 2.29 Å and 2 Zr at 2.60 Å."}, "B": {"r2SCAN_energy_eV": 0.57, "is": "Sn 0.4 Å from a site of Zr, with a displaced Zr atom 2.7 Å from it. Nearest to the guest are 3 O at 1.96 to 2.07 Å."}, "C": {"r2SCAN_energy_eV": 0.93, "is": "Sn between the sites, with a displaced Zr atom 2.7 Å from it. Nearest to the guest are 3 O at 2.11 to 2.33 Å."}, "D": {"r2SCAN_energy_eV": 0.97, "is": "Sn between the sites, with a displaced Zr atom 2.7 Å from it. Nearest to the guest are 3 O at 2.10 to 2.28 Å."}, "E": {"r2SCAN_energy_eV": 1.0, "is": "Sn 0.6 Å from a site of Zr, with a displaced Zr atom 2.6 Å from it. Nearest to the guest are 3 O at 2.02 to 2.09 Å and 1 O at 2.41 Å."}}, "hops": [{"hop": 1, "between": ["A", "D"], "largest_moves": "Sn by 2.8 Å and Zr by 1.6 Å", "r2SCAN_energies_along_it_eV": [0.0, 0.09, 0.53, 1.17, 1.78, 2.17, 1.65, 1.16, 0.97], "is_the_highest": true}, {"hop": 2, "between": ["C", "D"], "largest_moves": "O by 1.6 Å and Sn by 0.4 Å", "r2SCAN_energies_along_it_eV": [0.93, 1.05, 1.19, 1.06, 0.97]}, {"hop": 3, "between": ["C", "C"], "largest_moves": "Sn by 1.7 Å, Zr by 1.2 Å, Zr by 1.2 Å, O by 1.1 Å and O by 1.1 Å", "r2SCAN_energies_along_it_eV": [0.93, 1.06, 1.63, 2.04, 1.67, 1.06, 0.93]}], "a_sequence_of_hops_that_repeats": [1, 2, 3, 2, 1], "at_the_highest_saddle": "Nearest to the guest are 3 O at 2.09 to 2.24 Å and 1 O at 2.52 Å."}, "r2SCAN_as_relaxed_by_sites_in_the_supercell_eV": {"96": 2.3, "240": 2.17, "96, for the larger cell's form and saddle": 2.3}, "structures": {"about": "The cells are the host's r²SCAN ones. The atoms are those within 4.5 Å of the guest, in Å from it, as r²SCAN relaxed them. The saddle needn't lie beside the lowest form.", "space_group": "P2_1/c (14)", "conventional_cell_ang": [[5.154, 0.0, 0.0], [0.0, 5.226, 0.0], [-0.872, 0.0, 5.259]], "supercell_ang": [[-3.41, 10.451, -10.518], [3.41, 10.451, 10.518], [14.59, 0.0, 5.259]], "lowest_form": ["Sn 0.00 0.00 0.00", "O 0.12 1.07 -1.96", "O -0.12 -1.07 1.96", "O 0.58 -1.98 -0.98", "O -0.58 1.98 0.99", "Zr 1.97 -0.17 -1.68", "Zr -1.97 0.17 1.69", "O -2.51 -1.37 0.19", "O 2.51 1.37 -0.18", "Zr -1.30 2.47 -1.06", "Zr 1.30 -2.47 1.07", "O 2.95 -1.30 0.05", "O -2.94 1.30 -0.04", "Zr -1.25 -2.90 -1.11", "Zr 1.26 2.90 1.12", "O -1.86 -1.33 -2.46", "O 1.86 1.33 2.47", "O -0.47 -3.52 0.80", "O 0.47 3.52 -0.79", "O 1.01 -0.83 -3.48", "O -1.01 0.83 3.48", "Zr -3.48 -0.23 -1.47", "Zr 3.48 0.24 1.47", "Zr -0.77 0.24 -3.72", "O -2.35 1.34 -2.68", "O 2.35 -1.34 2.69", "Zr 0.77 -0.24 3.73", "O 2.89 1.36 -2.83", "O -2.89 -1.36 2.83"], "highest_saddle": ["Sn 0.00 0.00 0.00", "O 1.34 1.60 -0.11", "O 1.33 -1.46 0.72", "O -1.49 -1.54 -0.65", "O -1.60 1.66 -1.03", "Zr 0.47 0.31 -2.66", "O -1.59 -1.17 1.89", "Zr -2.77 0.02 0.20", "Zr -0.41 2.68 0.62", "Zr 2.85 0.11 0.09", "O 2.13 -0.49 -1.88", "Zr -0.51 -2.87 0.61", "O -2.16 1.53 1.64", "O 0.31 2.05 2.53", "Zr -0.88 0.44 3.13", "O 0.89 -0.64 3.39", "O -0.69 -1.13 -3.52", "O 1.25 2.12 -2.86", "O -3.43 -0.63 -1.79", "O 3.31 1.52 1.57", "Zr -2.28 -2.23 -2.47", "Zr 2.08 -2.16 2.74", "O 0.36 -3.30 2.47", "O 3.68 -1.04 1.74", "O -1.06 1.49 -3.81", "O 1.25 3.93 0.97", "O 3.79 1.60 -1.12", "O 0.78 -4.20 -0.16", "O -3.93 -1.49 0.92", "O -1.56 -3.87 -1.12", "O -1.02 4.16 -0.85", "O 1.21 -3.22 -2.74", "Zr -2.14 3.01 -2.47"]}, "warnings_in_any_run_including_those_set_aside": {"cutoff_below_recommended": "The cutoff of 420 eV is below the recommended 500 eV.", "changed_orbitals": "An atom's p, d or f electrons moved to other orbitals or atoms between two SCF runs.", "neb_electronic_states": "The barrier may be based on energies from two different electronic states.", "barrier_in_doubt": "The path is highest at an end point, so it has no barrier, to the accuracy of force_tolerance.", "neb_end_point": "The last end point has a residual force of 0.0836 eV/Å, so the barrier from this end point is underestimated.", "lost_moment": "An atom or the cell lost its initial magnetic moment."}, "run_times": ["a first look at one charge, with several r²SCAN relaxations side by side, in our DFT code (97 atoms): 362 s on 16 vCPUs (AMD EPYC).", "a stretch of the search, which is many r²SCAN relaxations and elastic bands, in our DFT code, 4 runs (97 to 241 atoms): 2,786 to 6,615 s each on 16 vCPUs (AMD EPYC).", "r²SCAN single point, in our DFT code, 2 runs (97 atoms): 21 to 28 s each on 16 vCPUs (AMD EPYC).", "r²SCAN single point, at the higher cutoff and on the finer mesh, in our DFT code, 3 runs (241 atoms): 66 to 76 s each on 16 vCPUs (AMD EPYC).", "relaxations in r²SCAN and then in HSE06, in our DFT code (97 atoms): 107 s on 16 vCPUs (AMD EPYC).", "elastic bands in r²SCAN and then in HSE06, with their ends' relaxations, in our DFT code, 2 runs (97 atoms): 832 to 888 s each on 16 vCPUs (AMD EPYC).", "HSE06 single point, in our DFT code (97 atoms): 80 s on 16 vCPUs (AMD EPYC).", "r²SCAN single points that test a closed shell against spin-polarised states, in our DFT code (241 atoms): 351 s on 16 vCPUs (AMD EPYC).", "r²SCAN and HSE06 single points that test a closed shell against spin-polarised states, in our DFT code, 2 runs (97 atoms): 270 to 414 s each on 16 vCPUs (AMD EPYC)."]}